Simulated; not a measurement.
{"formula": "Dy2MoO6", "space_group": "C2/c", "property": "electric field gradients and quadrupole couplings", "method": {"name": "r²SCAN", "program": "our DFT code", "known_error": "In our tests on 74 crystals, 83 quadrupole couplings of various elements lay typically 10% from the measured ones, and within 25% four times in five, though small ones can be far off."}, "notes": ["The gradients are for atoms at rest. Vzz is the tensor's principal value of largest size. A coupling is the size of eQVzz/h, for the isotope's tabulated quadrupole moment Q (Stone, IAEA, INDC(NDS)-0833, 2021). A site's number counts its element's sites in the structure's order.", "Any hyperfine field from the 4f moments of Dy is left out.", "The remaining notes are on the crystal's structure and ground state.", "Dy is calculated as trivalent, with its 4f electrons held in the core, so their moment and levels are left out. Its PAW file is pslibrary's, regenerated with an added f projector that was set by agreement with VASP.", "The gap in r²SCAN is usually too narrow, but the 4f levels that are left out, above all Pr's and Tb's, can really lie inside a wide gap, and make the real one narrower still."], "caution": "Some of these results are doubtful; see the notes after them.", "values": {"sites": {"Dy1": {"Vzz_1e21_V_per_m2": null}, "Dy2": {"Vzz_1e21_V_per_m2": null}, "Dy3": {"Vzz_1e21_V_per_m2": null}, "Mo": {"Vzz_1e21_V_per_m2": 9.3, "asymmetry": 0.93, "isotope": "95Mo", "quadrupole_coupling_size_MHz": 4.95, "highest_NQR_line_MHz": 1.32}, "O1": {"Vzz_1e21_V_per_m2": 3.48, "asymmetry": 0.56, "Vzz_axis": "at 12° to its shortest bond (to Mo)", "isotope": "17O", "quadrupole_coupling_size_MHz": 2.15, "highest_NQR_line_MHz": 0.613}, "O2": {"Vzz_1e21_V_per_m2": 3.51, "asymmetry": 0.53, "Vzz_axis": "towards a neighbouring Mo", "isotope": "17O", "quadrupole_coupling_size_MHz": 2.17, "highest_NQR_line_MHz": 0.621}, "O3": {"Vzz_1e21_V_per_m2": -1.65, "asymmetry": 0.83, "Vzz_axis": "at 44° to its shortest bond (to Dy)", "isotope": "17O", "quadrupole_coupling_size_MHz": 1.02, "highest_NQR_line_MHz": 0.277}, "O4": {"Vzz_1e21_V_per_m2": 3.66, "asymmetry": 0.14, "Vzz_axis": "at 15° to its shortest bond (to Mo)", "isotope": "17O", "quadrupole_coupling_size_MHz": 2.26, "highest_NQR_line_MHz": 0.677}, "O5": {"Vzz_1e21_V_per_m2": 4.45, "asymmetry": 0.71, "Vzz_axis": "at 14° to its shortest bond (to Mo)", "isotope": "17O", "quadrupole_coupling_size_MHz": 2.75, "highest_NQR_line_MHz": 0.764}, "O6": {"Vzz_1e21_V_per_m2": -1.58, "asymmetry": 0.48, "Vzz_axis": "at 84° to its shortest bond (to Mo)", "isotope": "17O", "quadrupole_coupling_size_MHz": 0.978, "highest_NQR_line_MHz": 0.282}}}, "structure": {"cell": {"a": 16.34, "b": 11.014, "c": 5.34, "beta": 108.3}, "sites": [["Dy", "4e", 0, 0.1078, 0.25], ["Dy", "4e", 0, 0.6355, 0.25], ["Dy", "8f", 0.168, 0.1165, 0.8791], ["Mo", "8f", 0.1545, 0.3591, 0.4383], ["O", "8f", 0.0725, 0.2357, 0.5832], ["O", "8f", 0.08, 0.4684, 0.4855], ["O", "8f", 0.0916, 0.0182, 0.0792], ["O", "8f", 0.1057, 0.2796, 0.1313], ["O", "8f", 0.2283, 0.2965, 0.7404], ["O", "8f", 0.2356, 0.4478, 0.3617]], "relaxed_in": "r²SCAN", "starting_structure": "a measured one from the Crystallography Open Database"}, "ground_state": {"method": "r²SCAN", "program": "our DFT code", "energy_above_hull_meV_per_atom": 0, "magnetic_order_without_4f_moments": "none"}, "notes_on_the_results": {"notes": ["In 10²¹ V/m², Vzz comes out as −9.27 (asymmetry 0.53) at Dy1, +13.0 (asymmetry 0.72) at Dy2 and +17.1 (asymmetry 0.64) at Dy3. That isn't given as a value, since the 4f electrons are frozen as a round shell, which leaves out their own gradient.", "By Löwdin's projections, O2's p orbital along the axis of Vzz holds 1.53 electrons, and the two across it 1.65 each on average; O4's p orbital along the axis of Vzz holds 1.53 electrons, and the two across it 1.66 each on average; O5's p orbital along the axis of Vzz holds 1.53 electrons, and the two across it 1.67 each on average. These counts move charge from anions to cations, so they compare only between sites with like neighbours, and to about 0.03 electron. In our tests an imbalance of under 0.2 electron followed the gradient poorly.", "Where the asymmetry is near 1, Vzz's sign and axis say little.", "The remaining notes are on the crystal's structure and ground state.", "Learned potentials relaxed some other structures of this formula and put them higher, and DFT didn't calculate them, so one may still be lower."]}, "run_times": {"this_property": ["Our DFT code, r²SCAN single point with electric field gradients (36 atoms, 105 k-points): 23 s on 16 vCPUs (AMD EPYC).", "Our DFT code, r²SCAN single point (36 atoms, 105 k-points): 40 s on 16 vCPUs (AMD EPYC).", "Together these used 17 vCPU-minutes."]}}